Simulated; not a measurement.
{"formula": "La2Rh2Au", "space_group": "P4/mbm", "property": "electric field gradients and quadrupole couplings", "method": {"name": "r²SCAN", "program": "dft", "known_error": "These runs use's own PAW data, which differ from the ground state's."}, "notes": ["The gradients are for atoms at rest. Vzz is the tensor's principal value of largest size. A coupling is the size of eQVzz/h, for the isotope's tabulated quadrupole moment Q (Stone, IAEA, INDC(NDS)-0833, 2021).", "Spin–orbit coupling is left out, which can move the gradients at and beside Au. In our tests it moved some heavy elements' by next to nothing, and Bi's in Bi₂Se₃ by over half."], "caution": "Some of these results are doubtful; see the notes after them.", "structure": {"cell": {"a": 7.555, "c": 3.903}, "sites": [["La", "4g", 0.1758, 0.6758, 0], ["Rh", "4h", 0.3664, 0.8664, 0.5], ["Au", "2b", 0, 0, 0.5]], "relaxed_in": "r²SCAN", "starting_structure": "a calculated one from the Alexandria database"}, "values": {"sites": {"La": {"Vzz_1e21_V_per_m2": -10.2, "asymmetry": 0.73, "isotope": "139La", "quadrupole_coupling_size_MHz": 50.9, "highest_NQR_line_MHz": 10.3}, "Rh": {"Vzz_1e21_V_per_m2": 12.5, "asymmetry": 0.28}, "Au": {"Vzz_1e21_V_per_m2": 33.8, "asymmetry": 0.0, "Vzz_axis": "along c", "isotope": "197Au", "quadrupole_coupling_size_MHz": 447, "highest_NQR_line_MHz": 224}}}, "ground_state": {"method": "r²SCAN", "program": "dft", "energy_above_hull_meV_per_atom": 27, "magnetic_order": "none"}, "notes_on_the_results": {"notes": ["By Löwdin's projections in the DFT code, Au's d orbitals hold 9.63 electrons, and dxy + dx²−y² − (dxz + dyz)/2 − dz² is −0.03, with z along the axis of Vzz. These counts move charge from anions to cations, so they compare only between sites with like neighbours, and to about 0.03 electron. A positive imbalance makes Vzz more positive, but uneven p orbitals, which aren't counted, often outweigh it.", "The gradient at Au is less sure than the known error says. Those of linear gold(I) were 11 to 38% too small, and those of square-planar gold(III) up to 1.9 mm/s off, most of all where the measured one is near zero.", "At La and Rh, a coarser mesh of k-points may change the gradient by up to a quarter, or by 0.04 × 10²¹ V/m² where it is small.", "The remaining notes are on the crystal's structure and ground state.", "Another structure of this formula, one from Alexandria in space group Cmmm, lies 19 meV per atom below the crystal."]}, "run_times": {"this_property": ["r²SCAN single point with electric field gradients (10 atoms, 1,782 k-points): 3.3 min on 4 vCPUs (Intel Xeon).", "r²SCAN single point with electric field gradients on a coarser k-mesh as a check (10 atoms, 792 k-points): 53 s on 4 vCPUs (Intel Xeon).", "r²SCAN single point (10 atoms, 400 k-points): 28 s on 4 vCPUs (AMD EPYC).", "Together these used 19 vCPU-minutes."]}}